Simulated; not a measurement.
{"material": "amorphous Sn₀.₇La₀.₃O₁.₈₅ on InAs", "family": "amorphous insulators on silicon, germanium and other cubic channels", "design": {"channel": "InAs", "host": "Sn", "guest": "La", "share": 0.3, "nitrogen": 0}, "what": "one cell of amorphous Sn₀.₇La₀.₃O₁.₈₅", "formula": "La12Sn28O74", "method": "Quenched from the melt with the learned potential PET-MAD, which also gave the vibrations, and relaxed with its cell in r²SCAN (our DFT code). The gap with vibrations is from one snapshot, so its difference from the gap at rest is noisy. A gap is at Γ. It passes over one filled level for every 20 anions, and up to as many empty ones that are spread over fewer than ten atoms. The optical permittivity is from r²SCAN in VASP.", "check_against_measurements": {"summary": "This method failed its check, against internal photoemission from one group on 12 channels and photoemission from seven groups on silicon. Between channels, a change in the insulator's conduction edge over the channel's valence edge was 0.68 eV off (root mean square), where 0.5 was allowed and predicting no change gives 0.70. A change of insulator was 0.69 eV off for electrons, against 0.64, and 0.87 for holes, against 0.92. Without silica, both were about twice as far off as predicting no change. Against internal photoemission, the conduction edges of insulators other than silica lay 0.5 eV too low on silicon, on average, and 0.5 eV too high on germanium. Barriers for holes were 0.7 eV too high on average, and Al₂O₃'s and HfO₂'s on silicon 0.9 to 2.3 eV too high. Nine of the alloy channels weren't compared, SiGe among them. The channel's gap, which the barrier for electrons subtracts, is unchecked, as are the density, the permittivity and the bonds.", "properties": {}}, "caveats": ["By our own rule, a cell is partly crystallised if its cations' strongest Bragg peak is over half a perfect crystal's. Glassy ones have 0.15 to 0.4 of it, and some lie between.", "The hybrid's gaps of these glasses can miss those of real films by about 2 eV either way. Silica's is 9.9 eV against a measured 8.9 (Afanas'ev and Stesmans, 2000)."], "quench_ps": 14.1, "partly_crystallised": false, "density_g_cm3": 6.152, "optical_permittivity_zz": 3.932, "gap_ev": {"r2scan": 2.187, "hse06": 3.179, "dielectric_dependent_pbe0": 3.953, "dielectric_dependent_pbe0_with_vibrations": 3.611}, "cations": {"La": {"anions_around": 7.5, "median_bond_angstrom": 2.506}, "Sn": {"anions_around": 5.429, "median_bond_angstrom": 2.056}}, "largest_force_left_ev_angstrom": 0.031, "structure_from_learned_potential": {"lattice_angstrom": [[11.864, 0.0, 0.0], [0.0, 11.864, 0.0], [0.0, 0.0, 11.864]], "sites_fractional": [["Sn", 0.5874, 0.7305, 0.1988], ["La", 0.0314, 0.3014, 0.8062], ["La", 0.8456, 0.5841, 0.1946], ["La", 0.3499, 0.4838, 0.2802], ["Sn", 0.8118, 0.1887, 0.5619], ["O", 0.3008, 0.146, 0.5166], ["O", 0.4214, 0.7323, 0.146], ["O", 0.8614, 0.0422, 0.794], ["Sn", 0.2851, 0.4712, 0.859], ["O", 0.1262, 0.9707, 0.5431], ["O", 0.1612, 0.423, 0.2426], ["O", 0.3112, 0.8318, 0.9541], ["Sn", 0.3477, 0.8407, 0.2654], ["O", 0.8092, 0.2659, 0.7202], ["O", 0.6977, 0.6786, 0.337], ["O", 0.7228, 0.4237, 0.1171], ["O", 0.5214, 0.1232, 0.0613], ["O", 0.1937, 0.2218, 0.7208], ["O", 0.7362, 0.5828, 0.5822], ["La", 0.9222, 0.6379, 0.8189], ["O", 0.9878, 0.9482, 0.3065], ["Sn", 0.9703, 0.9699, 0.8979], ["La", 0.7542, 0.8954, 0.6864], ["Sn", 0.3944, 0.2282, 0.0481], ["O", 0.751, 0.7396, 0.8281], ["O", 0.8517, 0.8878, 0.0074], ["Sn", 0.5296, 0.817, 0.509], ["O", 0.6829, 0.8822, 0.4852], ["O", 0.7676, 0.1115, 0.1825], ["La", 0.5816, 0.0304, 0.2237], ["O", 0.3323, 0.6451, 0.8232], ["Sn", 0.7314, 0.1416, 0.8287], ["Sn", 0.6382, 0.5576, 0.4486], ["O", 0.2271, 0.5384, 0.5153], ["O", 0.7102, 0.6866, 0.084], ["O", 0.3008, 0.9773, 0.371], ["O", 0.9356, 0.1999, 0.3596], ["Sn", 0.7812, 0.3986, 0.9551], ["O", 0.1365, 0.9242, 0.876], ["Sn", 0.5534, 0.1357, 0.5277], ["O", 0.9944, 0.6557, 0.6199], ["Sn", 0.0724, 0.51, 0.5948], ["O", 0.1446, 0.1741, 0.349], ["Sn", 0.0325, 0.0703, 0.4289], ["Sn", 0.517, 0.3237, 0.7839], ["O", 0.4887, 0.1455, 0.3635], ["O", 0.503, 0.642, 0.4977], ["O", 0.0979, 0.6631, 0.9025], ["O", 0.3004, 0.5518, 0.0231], ["Sn", 0.8042, 0.8141, 0.3973], ["Sn", 0.5606, 0.4612, 0.0737], ["O", 0.6331, 0.4212, 0.3646], ["O", 0.3092, 0.1017, 0.9445], ["O", 0.5206, 0.569, 0.9533], ["O", 0.8963, 0.8738, 0.5281], ["O", 0.9162, 0.4958, 0.9963], ["Sn", 0.4033, 0.6894, 0.9835], ["O", 0.6682, 0.971, 0.8738], ["O", 0.0211, 0.6754, 0.1638], ["O", 0.3613, 0.8196, 0.5399], ["O", 0.9444, 0.4555, 0.696], ["O", 0.5141, 0.8334, 0.3279], ["O", 0.5322, 0.7812, 0.9062], ["O", 0.6974, 0.1538, 0.4372], ["O", 0.4833, 0.9855, 0.5472], ["O", 0.5663, 0.169, 0.8316], ["O", 0.582, 0.7907, 0.6665], ["O", 0.3862, 0.3249, 0.9094], ["Sn", 0.0389, 0.8234, 0.6005], ["Sn", 0.2619, 0.6962, 0.5023], ["Sn", 0.8716, 0.9851, 0.1613], ["O", 0.9189, 0.7047, 0.3513], ["O", 0.3137, 0.9834, 0.7224], ["O", 0.3872, 0.963, 0.1566], ["O", 0.9224, 0.4156, 0.2687], ["O", 0.4776, 0.2462, 0.6267], ["O", 0.9613, 0.8431, 0.7572], ["La", 0.5772, 0.6222, 0.7587], ["Sn", 0.2093, 0.0814, 0.8065], ["Sn", 0.305, 0.9835, 0.5495], ["Sn", 0.7781, 0.4305, 0.6583], ["O", 0.3087, 0.6883, 0.3402], ["O", 0.334, 0.3315, 0.3875], ["O", 0.7664, 0.5037, 0.8199], ["O", 0.0785, 0.3706, 0.5002], ["O", 0.447, 0.3606, 0.1434], ["O", 0.6903, 0.0935, 0.6469], ["O", 0.5406, 0.5638, 0.2085], ["O", 0.1171, 0.7664, 0.4485], ["O", 0.1679, 0.4535, 0.7226], ["O", 0.1885, 0.766, 0.6643], ["Sn", 0.32, 0.1646, 0.345], ["La", 0.2065, 0.0036, 0.0904], ["La", 0.295, 0.3335, 0.5867], ["Sn", 0.0583, 0.7804, 0.2892], ["O", 0.9535, 0.1076, 0.5721], ["O", 0.6112, 0.4241, 0.683], ["O", 0.6121, 0.3681, 0.9331], ["O", 0.0077, 0.0152, 0.0698], ["O", 0.6028, 0.8798, 0.0978], ["O", 0.1535, 0.3904, 0.9328], ["O", 0.768, 0.8847, 0.2503], ["La", 0.1062, 0.5235, 0.0699], ["La", 0.4766, 0.9793, 0.9194], ["O", 0.0618, 0.1199, 0.8788], ["O", 0.8073, 0.3494, 0.5103], ["La", 0.7624, 0.2912, 0.2953], ["Sn", 0.0542, 0.3312, 0.3373], ["Sn", 0.6955, 0.8186, 0.9669], ["Sn", 0.2065, 0.7691, 0.8343], ["O", 0.8277, 0.2396, 0.9374], ["O", 0.2909, 0.1781, 0.1733], ["O", 0.187, 0.8403, 0.2032], ["O", 0.402, 0.4444, 0.7365]]}, "structure_after_r2scan": {"lattice_angstrom": [[12.28, -0.122, -0.023], [-0.122, 11.824, -0.054], [-0.023, -0.054, 11.479]], "sites_fractional": [["Sn", 0.5822, 0.7297, 0.2028], ["La", 0.0358, 0.3087, 0.812], ["La", 0.8365, 0.5832, 0.2122], ["La", 0.3464, 0.4926, 0.2641], ["Sn", 0.8059, 0.1798, 0.5697], ["O", 0.2979, 0.1459, 0.5198], ["O", 0.4222, 0.7214, 0.1501], ["O", 0.8481, 0.038, 0.7969], ["Sn", 0.2889, 0.4623, 0.8643], ["O", 0.1232, 0.9734, 0.5431], ["O", 0.1678, 0.4215, 0.237], ["O", 0.3122, 0.8248, 0.954], ["Sn", 0.3461, 0.8386, 0.2608], ["O", 0.798, 0.2661, 0.7284], ["O", 0.6954, 0.7009, 0.3384], ["O", 0.7303, 0.4276, 0.1094], ["O", 0.5224, 0.1229, 0.0686], ["O", 0.2064, 0.2316, 0.7314], ["O", 0.7405, 0.5861, 0.588], ["La", 0.9195, 0.6353, 0.8168], ["O", 0.9991, 0.9547, 0.2947], ["Sn", 0.9694, 0.9725, 0.8906], ["La", 0.7515, 0.8886, 0.6908], ["Sn", 0.4002, 0.2251, 0.0496], ["O", 0.7507, 0.7381, 0.834], ["O", 0.85, 0.896, 0.0123], ["Sn", 0.5253, 0.8185, 0.5117], ["O", 0.678, 0.887, 0.4901], ["O", 0.7667, 0.1229, 0.1756], ["La", 0.5922, 0.0367, 0.2331], ["O", 0.3173, 0.6371, 0.8258], ["Sn", 0.7189, 0.1318, 0.8386], ["Sn", 0.6474, 0.5711, 0.446], ["O", 0.2186, 0.5423, 0.5173], ["O", 0.7064, 0.6864, 0.0893], ["O", 0.2985, 0.9743, 0.3675], ["O", 0.9483, 0.1938, 0.337], ["Sn", 0.7819, 0.3863, 0.9461], ["O", 0.1337, 0.9227, 0.8911], ["Sn", 0.5539, 0.1328, 0.5306], ["O", 0.9951, 0.6551, 0.6181], ["Sn", 0.0706, 0.5081, 0.5948], ["O", 0.1509, 0.1752, 0.3474], ["Sn", 0.0373, 0.0739, 0.4268], ["Sn", 0.5171, 0.3214, 0.7808], ["O", 0.4856, 0.146, 0.3654], ["O", 0.5115, 0.6385, 0.493], ["O", 0.0897, 0.6606, 0.9051], ["O", 0.2973, 0.5459, 0.0351], ["Sn", 0.8004, 0.8304, 0.398], ["Sn", 0.5702, 0.4597, 0.0753], ["O", 0.7202, 0.4688, 0.3453], ["O", 0.3054, 0.0989, 0.9495], ["O", 0.5099, 0.5589, 0.9548], ["O", 0.8942, 0.8788, 0.5328], ["O", 0.9338, 0.4563, 0.9616], ["Sn", 0.3994, 0.6817, 0.9811], ["O", 0.6588, 0.9674, 0.8827], ["O", 0.0121, 0.6675, 0.1635], ["O", 0.3605, 0.8156, 0.5455], ["O", 0.9414, 0.4531, 0.6916], ["O", 0.5075, 0.836, 0.3306], ["O", 0.5322, 0.7734, 0.9144], ["O", 0.6932, 0.1527, 0.4338], ["O", 0.4782, 0.985, 0.5485], ["O", 0.5605, 0.1654, 0.8306], ["O", 0.5796, 0.7872, 0.6704], ["O", 0.3907, 0.3213, 0.9096], ["Sn", 0.0354, 0.8252, 0.5983], ["Sn", 0.2511, 0.7011, 0.5047], ["Sn", 0.8759, 0.0048, 0.1577], ["O", 0.9111, 0.723, 0.3482], ["O", 0.3059, 0.9806, 0.7233], ["O", 0.3824, 0.958, 0.1455], ["O", 0.9407, 0.4137, 0.2489], ["O", 0.4751, 0.2459, 0.6222], ["O", 0.9604, 0.8443, 0.7597], ["La", 0.5858, 0.6161, 0.7623], ["Sn", 0.2097, 0.0838, 0.806], ["Sn", 0.3041, 0.9816, 0.5478], ["Sn", 0.7772, 0.4277, 0.6547], ["O", 0.3067, 0.6889, 0.342], ["O", 0.3395, 0.3394, 0.3847], ["O", 0.7647, 0.5041, 0.8197], ["O", 0.0783, 0.3685, 0.4957], ["O", 0.4587, 0.3586, 0.146], ["O", 0.6843, 0.0873, 0.6499], ["O", 0.5471, 0.5594, 0.2205], ["O", 0.112, 0.7662, 0.4439], ["O", 0.1633, 0.4536, 0.727], ["O", 0.1813, 0.7711, 0.6657], ["Sn", 0.3235, 0.1711, 0.3474], ["La", 0.1996, 0.0073, 0.1004], ["La", 0.2938, 0.3387, 0.5872], ["Sn", 0.0528, 0.7842, 0.2814], ["O", 0.9486, 0.1121, 0.5655], ["O", 0.6136, 0.4197, 0.6743], ["O", 0.6144, 0.3686, 0.9278], ["O", 0.0045, 0.0391, 0.0596], ["O", 0.6016, 0.8785, 0.1089], ["O", 0.1649, 0.3779, 0.9412], ["O", 0.7737, 0.9163, 0.258], ["La", 0.0959, 0.5149, 0.0694], ["La", 0.4679, 0.9688, 0.9346], ["O", 0.0544, 0.1137, 0.8413], ["O", 0.8105, 0.3375, 0.5084], ["La", 0.7838, 0.2911, 0.292], ["Sn", 0.0622, 0.3281, 0.3273], ["Sn", 0.6952, 0.8207, 0.9751], ["Sn", 0.1995, 0.7668, 0.8413], ["O", 0.8094, 0.2238, 0.9537], ["O", 0.2949, 0.1805, 0.1739], ["O", 0.1862, 0.8328, 0.1976], ["O", 0.4038, 0.4436, 0.7361]]}, "run_times": ["r²SCAN and HSE06 on the channel's crystal in our DFT code (8 atoms): 52 s on 16 vCPUs (AMD EPYC).", "melt, quench and vibrations of the glass with PET-MAD, 6 runs (114 atoms): 973 to 2,774 s each on 4 vCPUs (AMD EPYC, Intel Xeon).", "r²SCAN relaxation of the glass in our DFT code, 6 runs (114 atoms): 178 to 932 s each on 16 vCPUs (AMD EPYC, Intel Xeon).", "levels of the glass in our DFT code, once with HSE06 and twice with dielectric-dependent PBE0, 6 runs (114 atoms): 423 to 770 s each on 16 vCPUs (AMD EPYC, Intel Xeon).", "melt and quench of the insulator on the channel with PET-MAD, 10 runs (254 atoms): 618 to 1,556 s each on 16 vCPUs (AMD EPYC, Intel Xeon).", "r²SCAN relaxation of the stack in our DFT code, 10 runs (254 atoms): 526 to 1,559 s each on 16 vCPUs (AMD EPYC, Intel Xeon)."]}